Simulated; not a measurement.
{"series": "dissociative adsorption, as the crystal changes (reaction: AsH₃(g) → AsH₂* + H*; face: (001)-2×1; cover of the other sites: none; strain: that of growth on Si; at the two atoms of one dimer (bare Si and bare Si))", "what_changes": "the crystal", "about": "These values are gathered from the members' own records, and the series may have further members that aren't given here. A pair of members is compared in the methods that have both. The methods disagree on it if two put it in opposite orders, each by more than any stated margin, and it's otherwise too close to tell if one is within that margin. Signs are counted likewise. A percentage is null where the mean size is within the margin. Agreement between methods doesn't show that they're right.", "quantities": [{"quantity": "the barrier from the lowest earlier minimum on the surface to the saddle, in eV", "methods_and_checks": ["Plane-wave PAW DFT on slabs in the DFT code, with no zero-point terms. A learned potential proposed the structures, r²SCAN+rVV10 converged them, and any other method is a single point on those. This sort of step missed our check against measurements. Against 3 measured activation energies of hydrides' and HCl's sticking on Si(001) and Ge(001), with zero-point terms added and the lowest of our mechanisms for each, r²SCAN+rVV10 was off by 0.33 eV on average (98% of their mean size), and too low in each. On the same structures the error was 0.26 eV (77%) in HSE06-D3(BJ), 0.21 eV (62%) in rev-vdW-DF2, 0.19 eV (57%) in RPBE. An apparent activation energy of sticking is only a rough measure of the saddle's energy from the gas. RPBE has no dispersion term, so can put a state that dispersion binds, as it does a large adsorbed molecule, far too high. The methods' agreement is therefore also counted without it."], "members": [{"member": "Si", "r²SCAN+rVV10": 0.58, "HSE06-D3(BJ)": 0.65, "rev-vdW-DF2": 0.56, "RPBE": 0.53}, {"member": "Si₀.₂₅Ge₀.₇₅", "r²SCAN+rVV10": 0.58, "HSE06-D3(BJ)": 0.66, "rev-vdW-DF2": 0.56, "RPBE": 0.54}, {"member": "Si₀.₅Ge₀.₅", "r²SCAN+rVV10": 0.74, "HSE06-D3(BJ)": 0.82, "rev-vdW-DF2": 0.73, "RPBE": 0.69}, {"member": "Si₀.₇₅Ge₀.₂₅", "r²SCAN+rVV10": 0.63, "HSE06-D3(BJ)": 0.71, "rev-vdW-DF2": 0.61, "RPBE": 0.58}], "agreement": {"margin": 0.03, "all methods but RPBE": {"on_each_member's_sign": {"agree": 4, "disagree": 0}, "on_each_pair's_order": {"agree": 5, "disagree": 0, "too_close_to_tell": 1}}, "all methods": {"on_each_member's_sign": {"agree": 4, "disagree": 0}, "on_each_pair's_order": {"agree": 5, "disagree": 0, "too_close_to_tell": 1}}, "HSE06-D3(BJ) against r²SCAN+rVV10": {"on_each_member's_sign": {"agree": 4, "disagree": 0}, "on_each_pair's_order": {"agree": 5, "disagree": 0, "too_close_to_tell": 1}, "mean_difference": 0.0775, "mean_absolute_difference_as_percent_of_the_mean_size": 12.3, "mean_absolute_difference_in_changes_between_members_as_percent_of_their_mean_size": 5.7}, "rev-vdW-DF2 against r²SCAN+rVV10": {"on_each_member's_sign": {"agree": 4, "disagree": 0}, "on_each_pair's_order": {"agree": 5, "disagree": 0, "too_close_to_tell": 1}, "mean_difference": -0.0175, "mean_absolute_difference_as_percent_of_the_mean_size": 2.8, "mean_absolute_difference_in_changes_between_members_as_percent_of_their_mean_size": 5.7}, "RPBE against r²SCAN+rVV10": {"on_each_member's_sign": {"agree": 4, "disagree": 0}, "on_each_pair's_order": {"agree": 5, "disagree": 0, "too_close_to_tell": 1}, "mean_difference": -0.0475, "mean_absolute_difference_as_percent_of_the_mean_size": 7.5, "mean_absolute_difference_in_changes_between_members_as_percent_of_their_mean_size": 5.7}}}, {"quantity": "the largest rise on the whole way from the reactants to the products, any desorption included, in eV", "methods_and_checks": ["Plane-wave PAW DFT on slabs in the DFT code, with no zero-point terms. A learned potential proposed the structures, r²SCAN+rVV10 converged them, and any other method is a single point on those. This sort of step missed our check against measurements. Against 3 measured activation energies of hydrides' and HCl's sticking on Si(001) and Ge(001), with zero-point terms added and the lowest of our mechanisms for each, r²SCAN+rVV10 was off by 0.33 eV on average (98% of their mean size), and too low in each. On the same structures the error was 0.26 eV (77%) in HSE06-D3(BJ), 0.21 eV (62%) in rev-vdW-DF2, 0.19 eV (57%) in RPBE. An apparent activation energy of sticking is only a rough measure of the saddle's energy from the gas. RPBE has no dispersion term, so can put a state that dispersion binds, as it does a large adsorbed molecule, far too high. The methods' agreement is therefore also counted without it."], "members": [{"member": "Si", "r²SCAN+rVV10": 0.58, "HSE06-D3(BJ)": 0.65, "rev-vdW-DF2": 0.56, "RPBE": 0.53}, {"member": "Si₀.₂₅Ge₀.₇₅", "r²SCAN+rVV10": 0.58, "HSE06-D3(BJ)": 0.66, "rev-vdW-DF2": 0.56, "RPBE": 0.54}, {"member": "Si₀.₅Ge₀.₅", "r²SCAN+rVV10": 0.74, "HSE06-D3(BJ)": 0.82, "rev-vdW-DF2": 0.73, "RPBE": 0.69}, {"member": "Si₀.₇₅Ge₀.₂₅", "r²SCAN+rVV10": 0.63, "HSE06-D3(BJ)": 0.71, "rev-vdW-DF2": 0.61, "RPBE": 0.58}], "agreement": {"margin": 0.03, "all methods but RPBE": {"on_each_member's_sign": {"agree": 4, "disagree": 0}, "on_each_pair's_order": {"agree": 5, "disagree": 0, "too_close_to_tell": 1}}, "all methods": {"on_each_member's_sign": {"agree": 4, "disagree": 0}, "on_each_pair's_order": {"agree": 5, "disagree": 0, "too_close_to_tell": 1}}, "HSE06-D3(BJ) against r²SCAN+rVV10": {"on_each_member's_sign": {"agree": 4, "disagree": 0}, "on_each_pair's_order": {"agree": 5, "disagree": 0, "too_close_to_tell": 1}, "mean_difference": 0.0775, "mean_absolute_difference_as_percent_of_the_mean_size": 12.3, "mean_absolute_difference_in_changes_between_members_as_percent_of_their_mean_size": 5.7}, "rev-vdW-DF2 against r²SCAN+rVV10": {"on_each_member's_sign": {"agree": 4, "disagree": 0}, "on_each_pair's_order": {"agree": 5, "disagree": 0, "too_close_to_tell": 1}, "mean_difference": -0.0175, "mean_absolute_difference_as_percent_of_the_mean_size": 2.8, "mean_absolute_difference_in_changes_between_members_as_percent_of_their_mean_size": 5.7}, "RPBE against r²SCAN+rVV10": {"on_each_member's_sign": {"agree": 4, "disagree": 0}, "on_each_pair's_order": {"agree": 5, "disagree": 0, "too_close_to_tell": 1}, "mean_difference": -0.0475, "mean_absolute_difference_as_percent_of_the_mean_size": 7.5, "mean_absolute_difference_in_changes_between_members_as_percent_of_their_mean_size": 5.7}}}, {"quantity": "the saddle's energy from the gas, in eV", "methods_and_checks": ["Plane-wave PAW DFT on slabs in the DFT code, with no zero-point terms. A learned potential proposed the structures, r²SCAN+rVV10 converged them, and any other method is a single point on those. This sort of step missed our check against measurements. Against 3 measured activation energies of hydrides' and HCl's sticking on Si(001) and Ge(001), with zero-point terms added and the lowest of our mechanisms for each, r²SCAN+rVV10 was off by 0.33 eV on average (98% of their mean size), and too low in each. On the same structures the error was 0.26 eV (77%) in HSE06-D3(BJ), 0.21 eV (62%) in rev-vdW-DF2, 0.19 eV (57%) in RPBE. An apparent activation energy of sticking is only a rough measure of the saddle's energy from the gas. RPBE has no dispersion term, so can put a state that dispersion binds, as it does a large adsorbed molecule, far too high. The methods' agreement is therefore also counted without it."], "members": [{"member": "Si", "r²SCAN+rVV10": -0.43, "HSE06-D3(BJ)": -0.55, "rev-vdW-DF2": -0.3, "RPBE": 0.1}, {"member": "Si₀.₂₅Ge₀.₇₅", "r²SCAN+rVV10": -0.35, "HSE06-D3(BJ)": -0.46, "rev-vdW-DF2": -0.16, "RPBE": 0.24}, {"member": "Si₀.₅Ge₀.₅", "r²SCAN+rVV10": -0.34, "HSE06-D3(BJ)": -0.45, "rev-vdW-DF2": -0.16, "RPBE": 0.25}, {"member": "Si₀.₇₅Ge₀.₂₅", "r²SCAN+rVV10": -0.37, "HSE06-D3(BJ)": -0.48, "rev-vdW-DF2": -0.22, "RPBE": 0.18}], "agreement": {"margin": 0.03, "all methods but RPBE": {"on_each_member's_sign": {"agree": 4, "disagree": 0}, "on_each_pair's_order": {"agree": 3, "disagree": 0, "too_close_to_tell": 3}}, "all methods": {"on_each_member's_sign": {"agree": 0, "disagree": 4}, "on_each_pair's_order": {"agree": 3, "disagree": 0, "too_close_to_tell": 3}}, "HSE06-D3(BJ) against r²SCAN+rVV10": {"on_each_member's_sign": {"agree": 4, "disagree": 0}, "on_each_pair's_order": {"agree": 3, "disagree": 0, "too_close_to_tell": 3}, "mean_difference": -0.113, "mean_absolute_difference_as_percent_of_the_mean_size": 30.2, "mean_absolute_difference_in_changes_between_members_as_percent_of_their_mean_size": 10.3}, "rev-vdW-DF2 against r²SCAN+rVV10": {"on_each_member's_sign": {"agree": 4, "disagree": 0}, "on_each_pair's_order": {"agree": 3, "disagree": 0, "too_close_to_tell": 3}, "mean_difference": 0.163, "mean_absolute_difference_as_percent_of_the_mean_size": 43.6, "mean_absolute_difference_in_changes_between_members_as_percent_of_their_mean_size": 72.4}, "RPBE against r²SCAN+rVV10": {"on_each_member's_sign": {"agree": 0, "disagree": 4}, "on_each_pair's_order": {"agree": 3, "disagree": 0, "too_close_to_tell": 3}, "mean_difference": 0.565, "mean_absolute_difference_as_percent_of_the_mean_size": 151.7, "mean_absolute_difference_in_changes_between_members_as_percent_of_their_mean_size": 75.9}}}, {"quantity": "the adsorption energy, in eV", "methods_and_checks": ["Plane-wave PAW DFT on slabs in the DFT code, with no zero-point terms. A learned potential proposed the structures, r²SCAN+rVV10 converged them, and any other method is a single point on those. This sort of step missed our check against measurements. Against 3 measured activation energies of hydrides' and HCl's sticking on Si(001) and Ge(001), with zero-point terms added and the lowest of our mechanisms for each, r²SCAN+rVV10 was off by 0.33 eV on average (98% of their mean size), and too low in each. On the same structures the error was 0.26 eV (77%) in HSE06-D3(BJ), 0.21 eV (62%) in rev-vdW-DF2, 0.19 eV (57%) in RPBE. An apparent activation energy of sticking is only a rough measure of the saddle's energy from the gas. RPBE has no dispersion term, so can put a state that dispersion binds, as it does a large adsorbed molecule, far too high. The methods' agreement is therefore also counted without it."], "members": [{"member": "Si", "r²SCAN+rVV10": -1.01, "HSE06-D3(BJ)": -1.2, "rev-vdW-DF2": -0.85, "RPBE": -0.43}, {"member": "Si₀.₂₅Ge₀.₇₅", "r²SCAN+rVV10": -0.93, "HSE06-D3(BJ)": -1.12, "rev-vdW-DF2": -0.73, "RPBE": -0.3}, {"member": "Si₀.₅Ge₀.₅", "r²SCAN+rVV10": -1.08, "HSE06-D3(BJ)": -1.27, "rev-vdW-DF2": -0.89, "RPBE": -0.43}, {"member": "Si₀.₇₅Ge₀.₂₅", "r²SCAN+rVV10": -1.0, "HSE06-D3(BJ)": -1.19, "rev-vdW-DF2": -0.83, "RPBE": -0.4}], "agreement": {"margin": 0.03, "all methods but RPBE": {"on_each_member's_sign": {"agree": 4, "disagree": 0}, "on_each_pair's_order": {"agree": 5, "disagree": 0, "too_close_to_tell": 1}}, "all methods": {"on_each_member's_sign": {"agree": 4, "disagree": 0}, "on_each_pair's_order": {"agree": 3, "disagree": 0, "too_close_to_tell": 3}}, "HSE06-D3(BJ) against r²SCAN+rVV10": {"on_each_member's_sign": {"agree": 4, "disagree": 0}, "on_each_pair's_order": {"agree": 5, "disagree": 0, "too_close_to_tell": 1}, "mean_difference": -0.19, "mean_absolute_difference_as_percent_of_the_mean_size": 18.9, "mean_absolute_difference_in_changes_between_members_as_percent_of_their_mean_size": 0.0}, "rev-vdW-DF2 against r²SCAN+rVV10": {"on_each_member's_sign": {"agree": 4, "disagree": 0}, "on_each_pair's_order": {"agree": 5, "disagree": 0, "too_close_to_tell": 1}, "mean_difference": 0.18, "mean_absolute_difference_as_percent_of_the_mean_size": 17.9, "mean_absolute_difference_in_changes_between_members_as_percent_of_their_mean_size": 30.4}, "RPBE against r²SCAN+rVV10": {"on_each_member's_sign": {"agree": 4, "disagree": 0}, "on_each_pair's_order": {"agree": 3, "disagree": 0, "too_close_to_tell": 3}, "mean_difference": 0.615, "mean_absolute_difference_as_percent_of_the_mean_size": 61.2, "mean_absolute_difference_in_changes_between_members_as_percent_of_their_mean_size": 52.2}}}, {"quantity": "the reaction energy, in eV", "methods_and_checks": ["Plane-wave PAW DFT on slabs in the DFT code, with no zero-point terms. A learned potential proposed the structures, r²SCAN+rVV10 converged them, and any other method is a single point on those. This sort of step missed our check against measurements. Against 3 measured activation energies of hydrides' and HCl's sticking on Si(001) and Ge(001), with zero-point terms added and the lowest of our mechanisms for each, r²SCAN+rVV10 was off by 0.33 eV on average (98% of their mean size), and too low in each. On the same structures the error was 0.26 eV (77%) in HSE06-D3(BJ), 0.21 eV (62%) in rev-vdW-DF2, 0.19 eV (57%) in RPBE. An apparent activation energy of sticking is only a rough measure of the saddle's energy from the gas. RPBE has no dispersion term, so can put a state that dispersion binds, as it does a large adsorbed molecule, far too high. The methods' agreement is therefore also counted without it."], "members": [{"member": "Si", "r²SCAN+rVV10": -2.53, "HSE06-D3(BJ)": -2.6, "rev-vdW-DF2": -2.29, "RPBE": -1.87}, {"member": "Si₀.₂₅Ge₀.₇₅", "r²SCAN+rVV10": -2.43, "HSE06-D3(BJ)": -2.51, "rev-vdW-DF2": -2.12, "RPBE": -1.7}, {"member": "Si₀.₅Ge₀.₅", "r²SCAN+rVV10": -2.44, "HSE06-D3(BJ)": -2.5, "rev-vdW-DF2": -2.14, "RPBE": -1.73}, {"member": "Si₀.₇₅Ge₀.₂₅", "r²SCAN+rVV10": -2.45, "HSE06-D3(BJ)": -2.52, "rev-vdW-DF2": -2.2, "RPBE": -1.79}], "agreement": {"margin": 0.03, "all methods but RPBE": {"on_each_member's_sign": {"agree": 4, "disagree": 0}, "on_each_pair's_order": {"agree": 3, "disagree": 0, "too_close_to_tell": 3}}, "all methods": {"on_each_member's_sign": {"agree": 4, "disagree": 0}, "on_each_pair's_order": {"agree": 3, "disagree": 0, "too_close_to_tell": 3}}, "HSE06-D3(BJ) against r²SCAN+rVV10": {"on_each_member's_sign": {"agree": 4, "disagree": 0}, "on_each_pair's_order": {"agree": 3, "disagree": 0, "too_close_to_tell": 3}, "mean_difference": -0.07, "mean_absolute_difference_as_percent_of_the_mean_size": 2.8, "mean_absolute_difference_in_changes_between_members_as_percent_of_their_mean_size": 19.4}, "rev-vdW-DF2 against r²SCAN+rVV10": {"on_each_member's_sign": {"agree": 4, "disagree": 0}, "on_each_pair's_order": {"agree": 3, "disagree": 0, "too_close_to_tell": 3}, "mean_difference": 0.275, "mean_absolute_difference_as_percent_of_the_mean_size": 11.2, "mean_absolute_difference_in_changes_between_members_as_percent_of_their_mean_size": 83.9}, "RPBE against r²SCAN+rVV10": {"on_each_member's_sign": {"agree": 4, "disagree": 0}, "on_each_pair's_order": {"agree": 3, "disagree": 0, "too_close_to_tell": 3}, "mean_difference": 0.69, "mean_absolute_difference_as_percent_of_the_mean_size": 28.0, "mean_absolute_difference_in_changes_between_members_as_percent_of_their_mean_size": 83.9}}}]}